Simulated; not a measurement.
{"material": "amorphous Ta₇₄Si₁₈Ge₈ oxide", "family": "optical oxide films and glasses", "design": {"base": "Ta", "second": "Ge", "second_percent": 8, "third": "Si", "third_percent": 18, "fourth": null, "fourth_percent": 0}, "nominal_atomic_percent": {"Ge": 2.37, "O": 70.33, "Si": 5.34, "Ta": 21.96}, "method": "One cell of this glass, which learned potentials quenched from the melt and DFT then relaxed. One cell's values scatter about the glass's. Springs kept the hot anions from pairing. So fast a quench leaves more disorder than a real glass has, and the composition may really crystallise or unmix. VASP then calculated the cells in r²SCAN+rVV10 at one k-point, without spin. A learned potential proposes how the ions follow a strain or a field, and directions in which it slides are pinned. That can leave one cell's modulus a fifth too high. The moduli are Voigt's averages, an upper bound. Neighbours are counted within 1.32 times the cation's usual distance to its three nearest anions, and their means are over the cations. The mean bond length averages each kind of bond's median. The formation energy is from the elements' crystals and molecules, with no correction. The electrons' responses are plain r²SCAN's. The spectrum is of independent electrons on a finer mesh, with the empty bands raised by HSE06's shift. Tauc's line is fitted where α is 30,000 to 200,000 per cm, and no gap is given where it ends well below the cells' lowest transitions. The index is at 633 nm, from ε∞ in a finite field, with that spectrum's dispersion.", "check_against_measurements": {"summary": "Against measurements on dense films and bulk glasses of oxides and oxynitrides, this method's mean error, and its root-mean-square error in a change, were: density 1% low and 5% (45 cases); Young's modulus 18% low and 21% (29 cases); index 1% high and 3% (34 cases); dielectric constant κ 3% low and 37% (76 cases); Tauc gap 13% low and 23% (31 cases, and 1 with no value). Over amorphous materials of all sorts, they were 1% high and 2% for 50 bond lengths, and 1% high and 13% for 53 coordination numbers. No formation energy or thermal conductivity was compared.", "properties": {"density": {"bar": "met", "least_change_taken_as_resolved": "12%"}, "Young's modulus": {"bar": "missed, with an error in a change of 21% (23% among films), against a bar of 11% and 64% for predicting no change", "least_change_taken_as_resolved": "26%"}, "refractive index": {"bar": "missed, with an error in a change of 4.1% among films, against a bar of 3.5% and 19% for predicting no change", "least_change_taken_as_resolved": "7%"}, "dielectric constant κ": {"bar": "missed, with an error in a change of 37% (45% among films), against a bar of 15% and 90% for predicting no change", "least_change_taken_as_resolved": "57%"}, "Tauc gap": {"bar": "missed, with an error in a change of 23%, against a bar of 9% and 39% for predicting no change", "least_change_taken_as_resolved": "26%"}, "mean bond length": {"bar": "missed, with an error in a change of 2.7% among films, against a bar of 2% and 22% for predicting no change", "least_change_taken_as_resolved": "4%"}, "mean coordination number": {"bar": "missed, with an error in a change of 13% (15% among films), against a bar of 10% and 69% for predicting no change", "least_change_taken_as_resolved": "17%"}}}, "atoms_in_the_cell": {"Ge": 2, "O": 71, "Si": 6, "Ta": 22}, "density_g_per_cm3": 6.12, "youngs_modulus_gpa": 85.639, "mean_coordination": 5.2, "mean_bond_length_angstrom": 1.89, "formation_energy_ev_per_atom": -2.93, "bulk_modulus_gpa": 60.194, "shear_modulus_gpa": 33.906, "failures": [], "structure_from_the_learned_potential": {"cubic_cell_side_angstrom": 11.43, "positions_angstrom": {"Ge": [[5.518, 7.552, 5.608], [4.599, 1.86, 5.687]], "O": [[3.067, 8.252, 2.066], [1.435, 7.924, 4.239], [4.05, 1.176, 7.173], [8.337, 6.621, 1.397], [4.848, 5.079, 2.916], [6.037, 5.577, 0.629], [10.347, 7.067, 7.429], [11.113, 10.503, 10.575], [3.553, 1.502, 0.56], [10.187, 7.07, 4.949], [0.266, 9.064, 6.306], [9.907, 9.394, 8.532], [10.488, 11.364, 1.531], [7.47, 5.994, 3.681], [5.276, 7.508, 3.85], [9.265, 0.31, 8.783], [11.075, 2.523, 8.726], [8.729, 11.304, 3.837], [6.174, 10.041, 3.832], [2.498, 10.403, 11.278], [0.331, 4.688, 7.434], [1.684, 4.073, 0.15], [1.627, 2.01, 6.645], [9.362, 9.313, 6.049], [10.143, 1.409, 6.48], [0.324, 0.007, 8.082], [3.952, 7.99, 6.394], [9.803, 4.874, 3.358], [6.486, 2.142, 11.046], [4.35, 8.614, 10.418], [11.151, 3.307, 4.943], [5.615, 7.954, 1.437], [8.211, 2.67, 8.05], [4.175, 3.406, 5.074], [2.706, 5.432, 5.332], [9.635, 8.261, 10.89], [3.551, 6.107, 0.111], [4.486, 10.869, 1.925], [5.298, 5.972, 6.308], [0.701, 1.354, 11.229], [6.333, 1.813, 5.869], [8.152, 11.317, 6.377], [3.906, 0.803, 4.451], [5.061, 11.088, 10.739], [1.88, 7.158, 7.185], [1.819, 0.275, 2.281], [4.843, 5.989, 9.286], [7.462, 0.241, 1.248], [5.303, 1.807, 2.249], [2.701, 2.886, 2.879], [8.438, 8.526, 3.605], [6.12, 3.726, 8.96], [3.891, 3.571, 10.266], [8.206, 4.662, 10.602], [2.287, 1.654, 9.217], [3.252, 10.519, 8.845], [0.457, 8.081, 9.493], [8.586, 3.103, 5.066], [7.08, 7.243, 10.306], [10.275, 5.914, 9.887], [2.052, 5.647, 2.845], [2.25, 10.548, 6.315], [9.598, 2.386, 2.793], [10.827, 7.215, 2.372], [6.826, 8.566, 6.028], [1.799, 5.702, 9.567], [3.473, 9.444, 4.367], [1.109, 6.639, 0.539], [0.726, 9.206, 1.587], [3.678, 4.332, 7.796], [9.226, 2.0, 10.692]], "Si": [[2.045, 5.623, 11.167], [9.815, 3.446, 4.039], [4.66, 4.362, 9.099], [10.677, 9.048, 9.915], [3.795, 10.139, 10.323], [10.416, 8.058, 6.183]], "Ta": [[8.673, 6.61, 10.972], [2.402, 0.383, 7.712], [8.135, 1.824, 6.391], [5.146, 6.957, 10.947], [2.147, 8.723, 5.76], [10.681, 1.128, 9.851], [3.287, 4.486, 3.702], [7.684, 3.075, 9.894], [4.503, 9.179, 2.877], [3.47, 1.146, 2.678], [7.735, 9.776, 4.768], [1.324, 7.388, 2.299], [9.316, 6.725, 3.313], [3.422, 5.983, 6.901], [5.714, 0.81, 0.702], [2.443, 2.472, 10.866], [10.033, 10.841, 7.318], [9.028, 0.686, 2.247], [0.173, 6.31, 8.661], [0.086, 2.923, 6.81], [0.926, 10.817, 0.829], [6.203, 6.321, 2.356]]}}, "structure_relaxed_by_dft": {"cubic_cell_side_angstrom": 11.38, "positions_angstrom": {"Ge": [[5.459, 7.53, 5.631], [4.603, 1.862, 5.697]], "O": [[3.035, 8.197, 2.067], [1.375, 7.918, 4.22], [4.097, 1.155, 7.191], [8.28, 6.603, 1.395], [4.762, 5.044, 2.92], [6.006, 5.516, 0.625], [10.29, 7.033, 7.4], [11.07, 10.482, 10.506], [3.535, 1.509, 0.596], [10.153, 7.007, 4.918], [0.209, 9.089, 6.283], [9.846, 9.354, 8.487], [10.452, 11.299, 1.51], [7.422, 5.9, 3.673], [5.246, 7.46, 3.866], [9.256, 0.324, 8.7], [11.061, 2.515, 8.657], [8.707, 11.233, 3.815], [6.119, 10.001, 3.819], [2.486, 10.352, 11.21], [0.385, 4.681, 7.382], [1.64, 4.074, 0.125], [1.682, 2.006, 6.593], [9.273, 9.234, 6.018], [10.142, 1.381, 6.41], [0.354, 0.008, 8.043], [3.889, 7.963, 6.416], [9.794, 4.857, 3.286], [6.456, 2.156, 11.005], [4.344, 8.563, 10.364], [11.178, 3.281, 4.866], [5.584, 7.903, 1.441], [8.226, 2.673, 8.014], [4.153, 3.403, 5.09], [2.655, 5.434, 5.366], [9.589, 8.256, 10.86], [3.548, 6.072, 0.133], [4.461, 10.818, 1.913], [5.231, 5.947, 6.338], [0.706, 1.361, 11.196], [6.344, 1.821, 5.822], [8.133, 11.262, 6.335], [3.921, 0.784, 4.471], [5.025, 11.056, 10.672], [1.805, 7.171, 7.173], [1.812, 0.246, 2.304], [4.778, 5.956, 9.213], [7.406, 0.224, 1.236], [5.278, 1.81, 2.269], [2.641, 2.853, 2.926], [8.346, 8.46, 3.621], [6.117, 3.715, 8.894], [3.884, 3.553, 10.235], [8.2, 4.644, 10.574], [2.309, 1.617, 9.193], [3.241, 10.414, 8.765], [0.476, 8.073, 9.449], [8.617, 3.141, 5.061], [7.057, 7.19, 10.238], [10.266, 5.905, 9.852], [1.983, 5.617, 2.854], [2.218, 10.548, 6.231], [9.556, 2.365, 2.767], [10.735, 7.219, 2.32], [6.748, 8.573, 6.051], [1.864, 5.705, 9.479], [3.456, 9.382, 4.355], [1.098, 6.632, 0.505], [0.716, 9.163, 1.568], [3.66, 4.247, 7.741], [9.193, 1.978, 10.652]], "Si": [[2.048, 5.614, 11.099], [9.822, 3.437, 3.986], [4.641, 4.313, 9.04], [10.627, 9.022, 9.869], [3.777, 10.082, 10.259], [10.355, 8.01, 6.139]], "Ta": [[8.662, 6.584, 10.925], [2.412, 0.377, 7.679], [8.145, 1.836, 6.351], [5.144, 6.909, 10.89], [2.116, 8.711, 5.735], [10.65, 1.116, 9.788], [3.211, 4.468, 3.744], [7.668, 3.063, 9.853], [4.488, 9.125, 2.855], [3.451, 1.139, 2.707], [7.679, 9.761, 4.77], [1.288, 7.353, 2.283], [9.248, 6.695, 3.283], [3.365, 5.964, 6.965], [5.666, 0.818, 0.7], [2.421, 2.466, 10.838], [10.023, 10.759, 7.241], [8.982, 0.67, 2.212], [0.207, 6.309, 8.601], [0.132, 2.914, 6.75], [0.927, 10.782, 0.828], [6.145, 6.251, 2.366]]}}, "run_times": ["melt and quench on the learned potential PET-MAD-S 1.6, 6 runs (98 to 101 atoms): 3,898 to 4,837 s each on 4 vCPUs (Intel Xeon).", "r²SCAN+rVV10 relaxation in VASP, 6 runs (98 to 101 atoms): 485 to 3,050 s each on 16 vCPUs (AMD EPYC, Intel Xeon).", "r²SCAN response to a field in VASP, 4 runs (98 to 101 atoms): 1,373 to 2,951 s each on 16 vCPUs (AMD EPYC, Intel Xeon).", "r²SCAN+rVV10 force constants in VASP, 4 runs (98 to 101 atoms): 899 to 1,540 s each on 16 vCPUs (AMD EPYC, Intel Xeon).", "r²SCAN+rVV10 elastic constants in VASP, 6 runs (98 to 101 atoms): 1,493 to 2,373 s each on 16 vCPUs (AMD EPYC, Intel Xeon).", "HSE06 levels in VASP, 4 runs (98 to 101 atoms): 208 to 309 s each on 16 vCPUs (AMD EPYC, Intel Xeon).", "r²SCAN optical spectrum in VASP, 4 runs (98 to 101 atoms): 509 to 730 s each on 16 vCPUs (AMD EPYC, Intel Xeon)."]}